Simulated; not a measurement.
{"property": "capture of carriers at a defect's level", "host": "wurtzite AlN", "formula": "AlN", "space_group": "P6_3mc", "defect": "S on a site of N next to a vacancy of Al", "symbol": "S_N–v_Al", "level": "(0/-1)", "series": ["Capture at the levels of S_N–v_Al in wurtzite AlN", "Capture at the (0/-1) level of S_N in wurtzite AlN, alone and with a neighbouring defect", "Capture at the (0/-1) level of v_Al in wurtzite AlN, alone and with a neighbouring defect"], "method": "Every value is calculated by DFT, and not measured, in our plane-wave PAW DFT code. Each is under its method's name: the screened hybrid HSE06; DD-r²SCAN, which is r²SCAN with a share of 1/ε∞ = 0.236 of unscreened exact exchange; the middle-range hybrid HISS; or plain r²SCAN, whose gap is too narrow. The cell has 160 sites, on r²SCAN's lattice, with one mean-value k-point and smooth cutoffs centred on 480 eV (HSE06 and HISS) and 510 eV (DD-r²SCAN and r²SCAN). Each charge's start came from a search of many sites, shapes and spins in r²SCAN and HSE06, on an earlier build. HSE06 relaxed those starts. To find two states that a downhill path joins, one charge's structure is then given the other charge and relaxed. Each method relaxed both states at those spins, and followed each along the line through the minima, with closed shells kept unpolarised. Lower electronic states were searched for at both minima's structures, and not at the other points. The points take a looser SCF tolerance than the default, which moved a test's energy by under 0.2 meV. Where the carrier leaves its orbital on the defect, the difference of the two curves is extended as a straight line. Levels have Kumagai and Oba's correction (Phys. Rev. B 89, 195205), and count from that method's own band edges. The ions beyond the cell are added, as a second vibration that a point charge displaces, to the relaxation energies, Huang–Rhys factors, light, barriers and cross-sections. Cross-sections follow Alkauskas, Yan and Van de Walle (Phys. Rev. B 90, 075202), on each method's anharmonic curves. All take HSE06's electron–phonon coupling with the bands within 26 meV of the edge, uncorrected for the cell's charge, and a point charge's Sommerfeld factor at HSE06's harmonic mean mass. That analysis is by our own code. There is no spin–orbit coupling, dispersion term, vibrational entropy or narrowing of the gap by vibrations.", "lab_check": {"result": "This kind missed most of the marks that were set before it was compared with measurements. Only its levels passed. The figures are HSE06's, mostly for Si, Ge and GaN, and no gate oxide or silicon nitride was checked.", "levels": "Passed in HSE06 and DD-r²SCAN, and missed in the other two. 55 of 57 were found, and missed by 0.13 eV on average (10% of the gap), and by up to 0.67. DD-r²SCAN's missed by 0.13, HISS's by 0.18 and r²SCAN's by 0.28. Differences within a host missed by 0.14 eV, which is 90% of their mean size, though those over 0.2 eV had the right sign in 93% of pairs. The only three in oxides (Ga₂O₃ and ZnO) were all about 0.4 eV too shallow (34 to 71% of their depth). HSE06's gaps of GaN and AlN are 8% too narrow, and the other hybrids' 5 to 16% too wide. Oxides' gaps may be further off.", "relaxation_energies": "Missed. 20 were too large by 0.17 eV on average (53% of the measured mean), as an offset and not a factor, and the other hybrids' were larger still. In GaN about 0.07 eV of that comes from how the measured ones are defined. Changes within a host were good to 28%, and those over 0.1 eV had the right sign in 96% of pairs. Ten phonon energies were 37% too low, largely as they leave out the ions beyond the cell.", "light": "Missed. All 16 energies were too low, by 0.45 eV on average (17%; DD-r²SCAN's missed by 12% and HISS's by 11%) and by up to 1.3 in ZnO, though changes over 0.2 eV within a host all had the right sign. Ten widths in GaN were within 11% on average, but their order was unreliable.", "cross_sections": "Missed badly. 30 of 44 got a value. The 16 that release under three times their relaxation energy were off by a median factor of 10, and by up to 10⁵. The other 14 were off by a median factor of about 6,000, and by up to 10¹⁰ or more, nearly all too low, as were all 7 at attractive centres.", "barriers": "Missed. The cross-sections' own had a value for only 11, which missed by 0.02 eV on average, or as much as their size. Of the 16 classical barriers on the curves, 8 were under 0.1 eV, and the rest were 0.12 to 2.3 eV. So a high barrier or a small cross-section here doesn't show that the real capture is slow."}, "known_error": "A random sample, of 69 levels of 25 defects, was repeated in HSE06 in a cell about twice as large, at one k-point. In gaps over 2 eV the levels moved by 0.3% of the gap on average, the relaxation energies by 1.5% of their mean and the barriers by 5% of theirs. In narrower gaps those were 1.3%, 7% and 27%, the last mostly in a few cases. Cross-sections typically moved under twofold, but at worst by over 10⁵ (in Ge). By the later, fuller set of those repeats, about one in nine distances between the minima, and one in seven Huang–Rhys factors, moved by 10% or more. Searching 26 crossings in all coordinates changed their barriers by about 20% of their mean, and lowered 5 by over 0.1 eV. In a small cell, VASP's HSE06 repeated 172 sums of the two relaxation energies to 0.3% of their mean in the wider gaps, and to 0.5% in the narrower. In one more it ended in another electronic state, and was 55% higher. A barrier that rests on an extended curve is rough. Searching 61 defects again, with three times the random moves, found a lower state at 7 of their 183 stable charges (4%).", "definitions": "Q is the mass-weighted distance along the straight line from the higher charge's minimum (x = 0) to the lower's (x = 1). A charge's relaxation energy is its energy at the other's structure above its own minimum. Its phonon energy is from the cell's curvature along Q about that minimum, and its Huang–Rhys factor counts the phonons in its relaxation. A barrier on the curves is the least classical energy at which the two states meet, with the carrier at its band's edge. Tunnelling or a crossing off the line can make a real activation energy far lower, and a repulsive centre's field adds to it. Marcus's is (released − λ)²/4λ, for the mean relaxation energy λ, where the two are within twofold. A capture is inverted if it releases more than the final charge's relaxation energy. Light's energies are vertical ones, between the level and that band's edge. They're given where they lie in the gap and both charges keep the carrier on the defect, and don't show that it glows. A width is at half height, for a Gaussian. It takes one vibration along the line for all those in the cell, and so is narrower than they would give wherever soft and stiff ones both take part. A cross-section is for direct capture by many phonons alone, into one final structure, and is the coefficient over √(3kT/m), with the density-of-states mass. It leaves out capture through excited or hydrogen-like states, other vibrations, Auger capture and light, so a real one can be far larger. The carrier is taken to be in its band, though many oxides trap holes by themselves. A host's atom between the sites, with an empty site beside it, has sometimes just swung aside by about 1 Å, with its bonds whole. A small v is a vacancy.", "notes_with_values_in_HSE06_unless_they_name_another_method": ["Some of these results are doubtful; see the notes after them."], "band_gap_eV": {"HSE06": 5.59, "DD-r²SCAN": 6.65, "HISS": 6.62, "r²SCAN": 4.91}, "level_above_valence_band_eV": {"HSE06": 2.04, "DD-r²SCAN": 2.62, "HISS": 2.57, "r²SCAN": 1.53}, "distance_between_the_minima_u½Å": {"HSE06": 1.23, "DD-r²SCAN": 1.23, "HISS": 1.23, "r²SCAN": 1.16}, "longest_move_of_an_atom_Å": {"HSE06": 0.12, "DD-r²SCAN": 0.12, "HISS": 0.12, "r²SCAN": 0.11}, "part_of_each_relaxation_energy_from_ions_beyond_the_cell_eV": 0.2, "states": [{"charge": 0, "net_spin_μB": 2, "structure_in_HSE06": "One S lies 0.43 Å from a 4-fold site of N, with 3 Al at 2.24 to 2.25 Å. A 4-fold site of Al is empty, 1.46 Å from the S.", "relaxation_energy_eV": {"HSE06": 0.76, "DD-r²SCAN": 0.83, "HISS": 0.87, "r²SCAN": 0.58}, "phonon_energy_meV": {"HSE06": 56, "DD-r²SCAN": 58, "HISS": 60, "r²SCAN": 53}, "Huang_Rhys_factor": {"HSE06": 12.0, "DD-r²SCAN": 13.0, "HISS": 13.0, "r²SCAN": 8.9}}, {"charge": -1, "net_spin_μB": 1, "structure_in_HSE06": "One S lies 0.41 Å from a 4-fold site of N, with 3 Al at 2.21 to 2.24 Å. A 4-fold site of Al is empty, 1.48 Å from the S.", "relaxation_energy_eV": {"HSE06": 0.74, "DD-r²SCAN": 0.85, "HISS": 0.89, "r²SCAN": 0.55}, "phonon_energy_meV": {"HSE06": 59, "DD-r²SCAN": 62, "HISS": 64, "r²SCAN": 56}, "Huang_Rhys_factor": {"HSE06": 11.0, "DD-r²SCAN": 12.0, "HISS": 13.0, "r²SCAN": 8.0}}], "electron_capture": {"reaction": "S_N–v_Al(0) + e⁻ → S_N–v_Al(-1)", "centre": "neutral", "energy_released_eV": {"HSE06": 3.55, "DD-r²SCAN": 4.02, "HISS": 4.05, "r²SCAN": 3.37}, "barrier_rests_on_an_extended_curve_in": "HSE06, DD-r²SCAN, HISS and r²SCAN", "barrier_on_the_curves_eV": {"DD-r²SCAN": "over 2.5", "HISS": "over 2.5", "r²SCAN": "over 2.5"}, "Marcus's_barrier_eV": {"HSE06": "over 2.5", "DD-r²SCAN": "over 2.5", "HISS": "over 2.5", "r²SCAN": "over 2.5"}, "emitted_light_eV": {"HSE06": 2.81, "DD-r²SCAN": 3.18, "HISS": 3.16, "r²SCAN": 2.82}, "its_width_at_0_K_eV": {"DD-r²SCAN": 0.57, "HISS": 0.59, "r²SCAN": 0.42}, "absorbed_light_that_frees_the_carrier_eV": {"HSE06": 4.31, "DD-r²SCAN": 4.86, "HISS": 4.92, "r²SCAN": 3.96}, "doubts_on_the_cross_section": "In HSE06 the capture releases over three times its relaxation energy, where one vibration gives far too little, and other routes usually take over. The coupling along the line is very weak, as it is where symmetry forbids it, so other vibrations, or a band just past the edge, may carry the capture.", "direct_multiphonon_cross_section_at_300_K_cm²": {"HSE06": "under 1e-24", "DD-r²SCAN": "under 1e-24", "HISS": "under 1e-24", "r²SCAN": "under 1e-24"}, "in_HSE06": {"coupling_eV_per_u½Å": 0.0028, "coupling_taken_at": "S_N–v_Al(-1)", "Sommerfeld_factor_at_300_K": 1.0}}, "hole_capture": {"reaction": "S_N–v_Al(-1) + h⁺ → S_N–v_Al(0)", "centre": "attractive", "energy_released_eV": {"HSE06": 2.04, "DD-r²SCAN": 2.62, "HISS": 2.57, "r²SCAN": 1.53}, "barrier_rests_on_an_extended_curve_in": "HSE06, DD-r²SCAN and HISS", "Marcus's_barrier_eV": {"HSE06": 0.55, "DD-r²SCAN": 0.95, "HISS": 0.81, "r²SCAN": 0.41}, "emitted_light_eV": {"HSE06": 1.28, "DD-r²SCAN": 1.79, "HISS": 1.7, "r²SCAN": 0.95}, "its_width_at_0_K_eV": {"HSE06": 0.52, "DD-r²SCAN": 0.57, "HISS": 0.59, "r²SCAN": 0.44}, "absorbed_light_that_frees_the_carrier_eV": {"HSE06": 2.79, "DD-r²SCAN": 3.47, "HISS": 3.46, "r²SCAN": 2.08}, "doubts_on_the_cross_section": "An attractive centre often captures much faster through its hydrogen-like states.", "direct_multiphonon_cross_section_at_300_K_cm²": {"HSE06": 8.4e-19, "DD-r²SCAN": 5.6e-21, "HISS": 2.9e-20, "r²SCAN": 3.3e-18}, "its_range_among_the_hybrids_in_decades": 2.2, "in_HSE06": {"coupling_eV_per_u½Å": 0.035, "coupling_taken_at": "S_N–v_Al(-1)", "Sommerfeld_factor_at_300_K": 16.0, "coefficient_at_300_K_cm³_per_s": 7.8e-12, "cross_section_cm²": {"150 K": 8.7e-19, "450 K": 1.5e-18}, "its_activation_energy_near_300_K_eV": 0.02}}, "agreement_between_methods": {"the_level_lies": {"in the gap's lower half": "HSE06, DD-r²SCAN, HISS and r²SCAN"}, "the_lower_barrier_on_the_curves_is": {"the hole's": "HSE06, DD-r²SCAN, HISS and r²SCAN"}, "the_electron's_capture_is": {"inverted": "HSE06, DD-r²SCAN, HISS and r²SCAN"}, "the_hole's_capture_is": {"inverted": "HSE06, DD-r²SCAN, HISS and r²SCAN"}, "range_of_λ_among_the_hybrids_as_percent_of_its_mean": 15}, "atoms_in_HSE06": {"orbital_that_takes_the_carrier": "By Löwdin's projections at x = 0.5 and one k-point, which can make like atoms differ, it has 70% on N2 (mostly p) and 5% on S1 (mostly p), and 2% on the half of the atoms that is furthest from the defect.", "bonds_and_near_distances_that_change_most_Å_from_0_to_-1": ["Al5–N2 1.891 → 1.801", "N2–Al4 1.875 → 1.787", "Al6–N2 1.876 → 1.795", "N1–N3 3.552 → 3.622", "N3–S1 3.042 → 3.108", "Al5–N4 1.875 → 1.918", "Al2–S1 2.245 → 2.206", "N5–Al6 1.879 → 1.918", "N1–N2 3.554 → 3.517"], "shortest_distances_between_a_vacancy's_neighbours_Å": ["N–S 2.98 → 2.99 (3.11 in the perfect crystal)", "N–S 2.98 → 3.00 (3.11 in the perfect crystal)", "N–S 3.04 → 3.11 (3.07 in the perfect crystal)", "N–N 3.55 → 3.52 (3.11 in the perfect crystal)", "N–N 3.56 → 3.58 (3.07 in the perfect crystal)", "N–N 3.55 → 3.62 (3.07 in the perfect crystal)"], "columns": "atom | place at x = 0, in Å from the defect's middle | move to x = 1, in Å | moments at x = 0 and 1, in μB | Bader charges likewise", "nearest_atoms": ["S1 | -0.59 -0.34 -0.25 | -0.05 0.01 0.02 | 0.09 0.04 | -1.57 -1.61", "N1 | 0.59 2.39 -0.44 | -0.01 0.01 0.00 | 0.71 0.71 | -1.76 -1.76", "N2 | 2.37 -0.69 -0.45 | -0.03 0.03 0.04 | 0.71 0.01 | -1.76 -2.40", "N3 | 0.60 0.35 2.46 | -0.01 0.00 0.08 | 0.02 0.01 | -2.40 -2.42", "Al1 | -0.93 -2.49 0.32 | 0.01 0.01 -0.01 | 0.01 0.01 | 2.46 2.46", "Al2 | -2.62 0.44 0.33 | -0.02 0.00 0.00 | 0.01 0.00 | 2.46 2.46", "Al3 | -0.93 -0.54 -2.46 | 0.01 0.01 0.02 | 0.00 0.00 | 2.46 2.46", "N4 | 0.64 0.36 -2.93 | 0.01 -0.01 0.01 | 0.01 0.00 | -2.48 -2.48", "Al4 | 3.73 0.37 0.28 | -0.05 -0.06 -0.04 | 0.03 0.00 | 2.48 2.48", "Al5 | 2.15 -0.56 -2.32 | 0.02 0.00 0.12 | 0.03 0.00 | 2.49 2.48", "Al6 | 2.14 -2.40 0.28 | 0.03 0.08 -0.04 | 0.03 0.00 | 2.48 2.48", "N5 | 0.61 -3.30 -0.35 | 0.01 0.01 0.00 | 0.00 0.00 | -2.48 -2.48"]}, "curves_in_HSE06": {"columns": "x | Q in u½Å | the cell's energy in eV above its own minimum, of S_N–v_Al(0) | of S_N–v_Al(-1). Brackets mark a point that the curve leaves out, as one charge's electrons are changing their state there or before it, and a dash one that wasn't obtained.", "points": ["-2.25 | -2.77 | 2.586 | –", "-1.63 | -2.00 | 1.389 | –", "-1.05 | -1.29 | 0.592 | –", "-0.50 | -0.61 | 0.136 | (0.795)", "0.00 | 0.00 | 0.000 | (0.545)", "0.25 | 0.31 | 0.035 | 0.337", "0.50 | 0.61 | 0.141 | 0.154", "0.75 | 0.92 | 0.319 | 0.039", "1.00 | 1.23 | 0.562 | 0.000", "1.48 | 1.81 | (0.951) | 0.148", "1.95 | 2.40 | – | 0.611", "2.43 | 2.98 | – | 1.411", "2.92 | 3.58 | – | 2.613"]}, "host_crystal": {"primitive_cell_Å": ["3.1071 0.0000 0.0000", "-1.5536 2.6908 0.0000", "0.0000 0.0000 4.9789"], "supercell_matrix": [[-4, 0, 0], [1, -2, 2], [2, 5, 0]], "nearest_image_Å": 12.4, "means_over_directions_in_r²SCAN": {"optical_permittivity": 4.24, "static_permittivity": 8.23, "mean_longitudinal_optical_phonon_meV": 113}, "masses_of_one_band_and_valley_in_HSE06": {"electron": {"density_of_states": 0.3, "harmonic_mean": 0.3}, "hole": {"density_of_states": 1.6, "harmonic_mean": 0.64}}}, "notes_on_the_results": {"notes_with_values_in_HSE06_unless_they_name_another_method": ["This S_N–v_Al(-1) lies 0.03 eV above the lowest that was found at that charge. The level between the two charges' lowest states is at 2.01 eV from the valence band's edge.", "In HSE06 the carrier changes its orbital on the defect between the minima. The curves keep to one orbital, so barriers beyond that change are less sure.", "In r²SCAN the carrier moves to other atoms on the way to the conduction band, and the curves follow it. Its first orbital might give a lower barrier."]}, "run_times": ["HSE06 relaxation and search for lower electronic states in our DFT code, 3 runs (159 atoms): 18 to 47 s each on one H100.", "HSE06 in our DFT code: both charges' relaxations, the points of both curves, and the searches for lower electronic states (159 atoms): 117 s on one H100.", "HSE06 relaxation of the perfect supercell, and band edges in the primitive cell, in our DFT code (160 atoms): 16 s on one H200.", "HSE06 electron–phonon couplings with the band edges in our DFT code (159 atoms): 97 s on one H100.", "DD-r²SCAN in our DFT code: both charges' relaxations, the points of both curves, and the searches for lower electronic states (159 atoms): 144 s on one H100.", "DD-r²SCAN relaxation of the perfect supercell, and band edges in the primitive cell, in our DFT code (160 atoms): 17 s on one H200.", "HISS in our DFT code: both charges' relaxations, the points of both curves, and the searches for lower electronic states (159 atoms): 180 s on one H100.", "HISS relaxation of the perfect supercell, and band edges in the primitive cell, in our DFT code (160 atoms): 34 s on one H200.", "r²SCAN in our DFT code: both charges' relaxations, the points of both curves, and the searches for lower electronic states (159 atoms): 626 s on 32 vCPUs (AMD EPYC 9755).", "r²SCAN relaxation of the perfect supercell, and band edges in the primitive cell, in our DFT code (160 atoms): 12 s on one H200."]}